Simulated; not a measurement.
{"material": "In₀.₀₆₂₅Al₀.₉₃₇₅As₀.₆₈₇₅P₀.₃₁₂₅/Ge on Ge(110)", "family": "junctions between semiconductors of different families", "design": {"substrate": "Ge", "face": "110", "first": "In0.0625Al0.9375As0.6875P0.3125", "second": "Ge"}, "junction": "In₀.₀₆₂₅Al₀.₉₃₇₅As₀.₆₈₇₅P₀.₃₁₂₅/Ge on Ge(110)", "substrate": "Ge", "face": "110", "method": "VASP. Each layer is strained to the substrate's lattice and relaxed in r²SCAN+rVV10. Its band edges are HSE06's, plus the shift that spin–orbit coupling gives the valence edge in r²SCAN. A superlattice of the two, relaxed in r²SCAN, lines them up. An alloy's conduction edge is the centre of its lowest unfolded valley. Its valence edge comes from the centre of its cell's three top levels, split again by the standard three-band formula, with its parents' calculated splitting under this strain and the cell's own strength of spin–orbit coupling.", "check_against_measurements": {"summary": "Against 14 measured junctions between families, the barrier for holes missed by 0.38 eV on average and by up to 0.75. Ten have germanium or its tin alloy as one side, six of them from one laboratory, and all ten steps came out too large in size. Only two join a III–V to a II–VI, and both came out about 0.2 eV too small. The other two, with silicon and copper chloride, came out 0.6 eV too small, and silicon-rich layers were left out of these rules after that was seen. Ten were measured on (001), where the offset depends on the interface's make-up, and all were calculated on (110). Barriers for electrons missed by 0.34 on average, their changes were no better than predicting none, and the gaps weren't scored.", "properties": {"barrier for holes": {"bar": "missed, with values 0.38 eV off on average against a bar of 0.34, though its error in a change is 0.17 where predicting no change has 0.49", "least_change_taken_as_resolved": "0.65 eV"}}, "failed": {"barrier for electrons": "an error in a change of 0.34 eV, against a bar of 0.17 and 0.33 for predicting no change"}}, "limits": "The atoms are at rest and the interfaces abrupt. Each layer is taken as coherent and uniform, whether or not it could be grown so. This method's gaps are mostly too small, by up to about 0.3 eV in cubic III–V compounds, 0.5 in cubic II–VI ones and 0.9 in ZnO, so it can close a narrow gap that is really open. Real interfaces between families mix and dope each other, which is left out. Against the centre of the top levels in cells of 256 atoms, in r²SCAN without spin–orbit coupling, an alloy's valence edge was mostly within 0.04 eV, but up to 0.12 too low in alloys of very unlike anions, whose highest, partly localised level lay up to 0.18 above it. The small cell also mixes the valleys, so the conduction edge can lie 0.3 eV above the cell's lowest level, and is then uncertain by about 0.1.", "definition": "A barrier is the step in energy that a carrier meets in passing from the first layer into the second, as the mean of the superlattice's two interfaces. For electrons it is the second layer's conduction edge less the first's, and for holes the first layer's valence edge less the second's.", "barriers_eV": {"HSE06": {"electrons": 0.019, "holes": -1.276}, "HSE06 with spin–orbit coupling": {"electrons": 0.019, "holes": -1.303}}, "alignment_as_calculated": "of type II, with electrons in the first layer and holes in the second, whose edges lie 0.70 eV apart, though its smaller barrier is near enough to zero for the method's error to change the type", "first_layer": {"material": "In0.0625Al0.9375As0.6875P0.3125", "cell": "one special quasirandom structure of 32 atoms", "unstrained_a_by_Vegards_law_A": 5.629, "mean_strain_in_plane_percent": 0.37, "strain_along_growth_axis_percent": -0.27, "mean_tensile_stress_in_plane_GPa": 0.7, "mean_bond_lengths_A": {"Al–As": 2.452, "Al–P": 2.393, "In–As": 2.588, "In–P": 2.526}, "band_gap_eV": {"HSE06": 2.069, "HSE06 with spin–orbit coupling": 2.0}, "HSE06_valleys_above_conduction_edge_eV": {"X": [0.0, 0.0, 0.0], "Δ": [0.14, 0.14, 0.13], "L": [0.8, 0.8, 0.86, 0.86], "Γ": [0.87]}, "splitting_of_top_two_valence_bands_from_its_parents_under_this_strain_eV": 0.03, "small_cells_own_highest_level_above_the_valence_edge_eV": 0.004, "structure_before_relaxing": {"cell_A": [[7.99, 0.0, 0.0], [0.0, 11.3, 0.0], [0.0, 0.0, 7.943]], "symbols": ["In", "P", "Al", "P", "Al", "As", "Al", "As", "Al", "As", "Al", "As", "Al", "P", "Al", "As", "Al", "As", "Al", "P", "Al", "As", "Al", "P", "Al", "As", "Al", "As", "Al", "As", "Al", "As"], "positions_A": [[0.0, 0.0, 0.993], [0.0, 1.412, 2.979], [1.998, 2.825, 2.979], [1.998, 4.238, 0.993], [0.0, 0.0, 4.964], [0.0, 1.412, 6.95], [1.998, 2.825, 6.95], [1.998, 4.238, 4.964], [0.0, 5.65, 0.993], [0.0, 7.062, 2.979], [1.998, 8.475, 2.979], [1.998, 9.888, 0.993], [0.0, 5.65, 4.964], [0.0, 7.062, 6.95], [1.998, 8.475, 6.95], [1.998, 9.888, 4.964], [3.995, 0.0, 0.993], [3.995, 1.412, 2.979], [5.993, 2.825, 2.979], [5.993, 4.238, 0.993], [3.995, 0.0, 4.964], [3.995, 1.412, 6.95], [5.993, 2.825, 6.95], [5.993, 4.238, 4.964], [3.995, 5.65, 0.993], [3.995, 7.062, 2.979], [5.993, 8.475, 2.979], [5.993, 9.888, 0.993], [3.995, 5.65, 4.964], [3.995, 7.062, 6.95], [5.993, 8.475, 6.95], [5.993, 9.888, 4.964]]}, "structure_after_relaxing": {"cell_A": [[7.99, 0.0, 0.0], [0.0, 11.3, 0.0], [0.0, 0.0, 7.939]], "symbols": ["In", "P", "Al", "P", "Al", "As", "Al", "As", "Al", "As", "Al", "As", "Al", "P", "Al", "As", "Al", "As", "Al", "P", "Al", "As", "Al", "P", "Al", "As", "Al", "As", "Al", "As", "Al", "As"], "positions_A": [[-0.006, 0.042, 1.031], [-0.008, 1.54, 3.065], [1.964, 2.859, 2.952], [1.984, 4.244, 0.997], [-0.0, 0.062, 4.919], [-0.007, 1.536, 6.858], [2.012, 2.885, 6.979], [1.996, 4.264, 4.962], [-0.003, 5.609, 0.953], [-0.006, 7.025, 2.97], [2.008, 8.428, 2.994], [2.079, 9.8, 0.986], [-0.041, 5.645, 5.003], [-0.007, 7.024, 6.953], [1.96, 8.398, 6.926], [1.98, 9.892, 4.963], [4.0, 0.001, 0.988], [4.002, 1.454, 2.97], [6.025, 2.893, 2.99], [6.006, 4.242, 0.996], [3.995, 0.01, 4.966], [4.004, 1.451, 6.954], [5.979, 2.919, 6.94], [5.998, 4.259, 4.963], [3.997, 5.564, 0.997], [4.002, 7.007, 2.98], [5.983, 8.437, 2.988], [5.91, 9.802, 0.985], [4.04, 5.6, 4.958], [4.002, 7.009, 6.944], [6.03, 8.407, 6.932], [6.01, 9.893, 4.963]]}}, "second_layer": {"material": "Ge", "cell": "four atoms", "unstrained_a_by_Vegards_law_A": 5.65, "mean_strain_in_plane_percent": 0.0, "strain_along_growth_axis_percent": -0.0, "mean_tensile_stress_in_plane_GPa": -0.1, "mean_bond_lengths_A": {"Ge–Ge": 2.447}, "band_gap_eV": {"HSE06": 0.812, "HSE06 with spin–orbit coupling": 0.716}, "HSE06_valleys_above_conduction_edge_eV": {"L": [-0.0, -0.0, 0.0, 0.0], "Γ": [0.09], "Δ": [0.24, 0.24, 0.24], "X": [0.44, 0.44, 0.44]}, "r2SCAN_splitting_of_top_two_valence_bands_eV": 0.0, "structure_before_relaxing": {"cell_A": [[3.995, 0.0, 0.0], [0.0, 5.65, 0.0], [0.0, 0.0, 3.995]], "symbols": ["Ge", "Ge", "Ge", "Ge"], "positions_A": [[0.0, 0.0, 0.999], [0.0, 1.412, 2.996], [1.998, 2.825, 2.996], [1.998, 4.238, 0.999]]}, "structure_after_relaxing": {"cell_A": [[3.995, 0.0, 0.0], [0.0, 5.65, 0.0], [0.0, 0.0, 3.995]], "symbols": ["Ge", "Ge", "Ge", "Ge"], "positions_A": [[0.0, 0.0, 0.999], [0.0, 1.412, 2.996], [1.998, 2.825, 2.996], [1.998, 4.238, 0.999]]}}, "superlattice_before_relaxing": {"cell_A": [[7.99, 0.0, 0.0], [0.0, 11.3, 0.0], [0.0, 0.0, 31.858]], "symbols": ["In", "P", "Al", "P", "Al", "As", "Al", "As", "Al", "As", "Al", "As", "Al", "P", "Al", "As", "Al", "As", "Al", "P", "Al", "As", "Al", "P", "Al", "As", "Al", "As", "Al", "As", "Al", "As", "In", "P", "Al", "P", "Al", "As", "Al", "As", "Al", "As", "Al", "As", "Al", "P", "Al", "As", "Al", "As", "Al", "P", "Al", "As", "Al", "P", "Al", "As", "Al", "As", "Al", "As", "Al", "As", "Ge", "Ge", "Ge", "Ge", "Ge", "Ge", "Ge", "Ge", "Ge", "Ge", "Ge", "Ge", "Ge", "Ge", "Ge", "Ge", "Ge", "Ge", "Ge", "Ge", "Ge", "Ge", "Ge", "Ge", "Ge", "Ge", "Ge", "Ge", "Ge", "Ge", "Ge", "Ge", "Ge", "Ge", "Ge", "Ge", "Ge", "Ge", "Ge", "Ge", "Ge", "Ge", "Ge", "Ge", "Ge", "Ge", "Ge", "Ge", "Ge", "Ge", "Ge", "Ge", "Ge", "Ge", "Ge", "Ge", "Ge", "Ge", "Ge", "Ge", "Ge", "Ge", "Ge", "Ge"], "positions_A": [[7.984, 0.042, 1.031], [7.983, 1.54, 3.065], [1.964, 2.859, 2.952], [1.984, 4.244, 0.997], [7.99, 0.062, 4.919], [7.983, 1.536, 6.858], [2.012, 2.885, 6.979], [1.996, 4.264, 4.962], [7.987, 5.609, 0.953], [7.984, 7.025, 2.97], [2.008, 8.428, 2.994], [2.079, 9.8, 0.986], [7.949, 5.645, 5.003], [7.983, 7.024, 6.953], [1.96, 8.398, 6.926], [1.98, 9.892, 4.963], [4.0, 0.001, 0.988], [4.002, 1.454, 2.97], [6.025, 2.893, 2.99], [6.006, 4.242, 0.996], [3.995, 0.01, 4.966], [4.004, 1.451, 6.954], [5.979, 2.919, 6.94], [5.998, 4.259, 4.963], [3.997, 5.564, 0.997], [4.002, 7.007, 2.98], [5.983, 8.437, 2.988], [5.91, 9.802, 0.985], [4.04, 5.6, 4.958], [4.002, 7.009, 6.944], [6.03, 8.407, 6.932], [6.01, 9.893, 4.963], [7.984, 0.042, 8.97], [7.983, 1.54, 11.004], [1.964, 2.859, 10.891], [1.984, 4.244, 8.936], [7.99, 0.062, 12.857], [7.983, 1.536, 14.797], [2.012, 2.885, 14.918], [1.996, 4.264, 12.901], [7.987, 5.609, 8.892], [7.984, 7.025, 10.909], [2.008, 8.428, 10.933], [2.079, 9.8, 8.924], [7.949, 5.645, 12.942], [7.983, 7.024, 14.892], [1.96, 8.398, 14.865], [1.98, 9.892, 12.902], [4.0, 0.001, 8.927], [4.002, 1.454, 10.909], [6.025, 2.893, 10.929], [6.006, 4.242, 8.935], [3.995, 0.01, 12.905], [4.004, 1.451, 14.893], [5.979, 2.919, 14.879], [5.998, 4.259, 12.902], [3.997, 5.564, 8.936], [4.002, 7.007, 10.919], [5.983, 8.437, 10.927], [5.91, 9.802, 8.924], [4.04, 5.6, 12.897], [4.002, 7.009, 14.883], [6.03, 8.407, 14.871], [6.01, 9.893, 12.902], [7.99, 0.0, 16.877], [7.99, 1.412, 18.874], [1.998, 2.825, 18.874], [1.998, 4.238, 16.877], [7.99, 0.0, 20.872], [7.99, 1.412, 22.869], [1.998, 2.825, 22.869], [1.998, 4.238, 20.872], [7.99, 0.0, 24.867], [7.99, 1.412, 26.865], [1.998, 2.825, 26.865], [1.998, 4.238, 24.867], [7.99, 0.0, 28.862], [7.99, 1.412, 30.86], [1.998, 2.825, 30.86], [1.998, 4.238, 28.862], [7.99, 5.65, 16.877], [7.99, 7.062, 18.874], [1.998, 8.475, 18.874], [1.998, 9.888, 16.877], [7.99, 5.65, 20.872], [7.99, 7.062, 22.869], [1.998, 8.475, 22.869], [1.998, 9.888, 20.872], [7.99, 5.65, 24.867], [7.99, 7.062, 26.865], [1.998, 8.475, 26.865], [1.998, 9.888, 24.867], [7.99, 5.65, 28.862], [7.99, 7.062, 30.86], [1.998, 8.475, 30.86], [1.998, 9.888, 28.862], [3.995, 0.0, 16.877], [3.995, 1.412, 18.874], [5.993, 2.825, 18.874], [5.993, 4.238, 16.877], [3.995, 0.0, 20.872], [3.995, 1.412, 22.869], [5.993, 2.825, 22.869], [5.993, 4.238, 20.872], [3.995, 0.0, 24.867], [3.995, 1.412, 26.865], [5.993, 2.825, 26.865], [5.993, 4.238, 24.867], [3.995, 0.0, 28.862], [3.995, 1.412, 30.86], [5.993, 2.825, 30.86], [5.993, 4.238, 28.862], [3.995, 5.65, 16.877], [3.995, 7.062, 18.874], [5.993, 8.475, 18.874], [5.993, 9.888, 16.877], [3.995, 5.65, 20.872], [3.995, 7.062, 22.869], [5.993, 8.475, 22.869], [5.993, 9.888, 20.872], [3.995, 5.65, 24.867], [3.995, 7.062, 26.865], [5.993, 8.475, 26.865], [5.993, 9.888, 24.867], [3.995, 5.65, 28.862], [3.995, 7.062, 30.86], [5.993, 8.475, 30.86], [5.993, 9.888, 28.862]]}, "superlattice_after_relaxing": {"cell_A": [[7.99, 0.0, 0.0], [0.0, 11.3, 0.0], [0.0, 0.0, 31.858]], "symbols": ["In", "P", "Al", "P", "Al", "As", "Al", "As", "Al", "As", "Al", "As", "Al", "P", "Al", "As", "Al", "As", "Al", "P", "Al", "As", "Al", "P", "Al", "As", "Al", "As", "Al", "As", "Al", "As", "In", "P", "Al", "P", "Al", "As", "Al", "As", "Al", "As", "Al", "As", "Al", "P", "Al", "As", "Al", "As", "Al", "P", "Al", "As", "Al", "P", "Al", "As", "Al", "As", "Al", "As", "Al", "As", "Ge", "Ge", "Ge", "Ge", "Ge", "Ge", "Ge", "Ge", "Ge", "Ge", "Ge", "Ge", "Ge", "Ge", "Ge", "Ge", "Ge", "Ge", "Ge", "Ge", "Ge", "Ge", "Ge", "Ge", "Ge", "Ge", "Ge", "Ge", "Ge", "Ge", "Ge", "Ge", "Ge", "Ge", "Ge", "Ge", "Ge", "Ge", "Ge", "Ge", "Ge", "Ge", "Ge", "Ge", "Ge", "Ge", "Ge", "Ge", "Ge", "Ge", "Ge", "Ge", "Ge", "Ge", "Ge", "Ge", "Ge", "Ge", "Ge", "Ge", "Ge", "Ge", "Ge", "Ge"], "positions_A": [[7.988, 0.02, 1.008], [7.982, 1.448, 3.1], [1.964, 2.753, 2.967], [1.99, 4.159, 1.019], [7.99, -0.032, 4.939], [7.984, 1.44, 6.88], [2.012, 2.792, 6.974], [1.995, 4.179, 4.964], [7.989, 5.516, 1.003], [7.983, 6.929, 3.015], [2.008, 8.32, 3.006], [2.075, 9.757, 1.037], [7.949, 5.555, 5.037], [7.984, 6.941, 6.973], [1.96, 8.31, 6.926], [1.98, 9.801, 4.963], [3.996, -0.045, 1.012], [4.004, 1.366, 3.017], [6.026, 2.792, 3.019], [6.0, 4.162, 1.037], [3.995, -0.087, 4.99], [4.004, 1.361, 6.967], [5.981, 2.825, 6.941], [5.999, 4.173, 4.977], [3.996, 5.501, 0.996], [4.004, 6.91, 3.004], [5.983, 8.335, 2.991], [5.914, 9.76, 1.02], [4.041, 5.509, 4.982], [4.002, 6.924, 6.96], [6.03, 8.319, 6.931], [6.01, 9.801, 4.96], [7.985, -0.048, 8.999], [7.984, 1.467, 11.029], [1.965, 2.78, 10.872], [1.984, 4.157, 8.921], [7.99, -0.037, 12.864], [7.982, 1.372, 14.87], [1.998, 2.778, 14.882], [1.989, 4.172, 12.881], [7.988, 5.519, 8.898], [7.985, 6.934, 10.913], [2.01, 8.328, 10.915], [2.081, 9.713, 8.92], [7.948, 5.556, 12.945], [7.982, 7.0, 14.858], [1.942, 8.397, 14.865], [1.979, 9.811, 12.854], [4.0, -0.086, 8.935], [4.003, 1.378, 10.908], [6.026, 2.812, 10.906], [6.007, 4.157, 8.922], [3.995, -0.094, 12.879], [4.004, 1.368, 14.85], [5.994, 2.819, 14.828], [6.004, 4.168, 12.87], [3.998, 5.474, 8.943], [4.002, 6.905, 10.936], [5.981, 8.337, 10.91], [5.908, 9.714, 8.92], [4.04, 5.506, 12.927], [4.003, 7.025, 14.858], [6.047, 8.411, 14.878], [6.011, 9.811, 12.856], [7.988, 0.028, 16.927], [7.992, 1.521, 18.864], [1.995, 2.939, 18.867], [1.994, 4.285, 16.828], [7.99, 0.099, 20.857], [7.99, 1.513, 22.851], [1.998, 2.924, 22.878], [1.999, 4.329, 20.876], [7.99, 0.096, 24.839], [7.99, 1.492, 26.84], [1.995, 2.908, 26.883], [1.997, 4.33, 24.884], [7.989, 0.1, 28.847], [7.992, 1.548, 30.805], [2.021, 2.912, 30.845], [2.007, 4.356, 28.863], [7.989, 5.714, 16.872], [7.991, 7.174, 18.85], [1.997, 8.588, 18.875], [1.987, 9.905, 16.821], [7.99, 5.74, 20.842], [7.99, 7.152, 22.848], [1.998, 8.567, 22.871], [1.998, 9.986, 20.877], [7.99, 5.746, 24.856], [7.989, 7.162, 26.853], [1.994, 8.582, 26.875], [1.995, 9.983, 24.868], [7.99, 5.756, 28.851], [7.991, 7.051, 30.917], [2.01, 8.454, 30.821], [2.002, 9.982, 28.893], [3.998, 0.011, 16.904], [3.994, 1.516, 18.846], [5.995, 2.935, 18.853], [5.995, 4.286, 16.812], [3.995, 0.102, 20.853], [3.995, 1.511, 22.857], [5.992, 2.925, 22.873], [5.99, 4.328, 20.866], [3.995, 0.094, 24.854], [3.995, 1.496, 26.859], [5.994, 2.909, 26.886], [5.992, 4.33, 24.883], [3.995, 0.11, 28.874], [3.992, 1.455, 30.917], [5.969, 2.908, 30.859], [5.983, 4.355, 28.871], [3.996, 5.688, 16.923], [3.994, 7.173, 18.868], [5.992, 8.583, 18.882], [6.003, 9.906, 16.836], [3.994, 5.744, 20.855], [3.995, 7.153, 22.854], [5.992, 8.568, 22.873], [5.992, 9.985, 20.88], [3.995, 5.747, 24.856], [3.995, 7.177, 26.837], [5.996, 8.582, 26.873], [5.994, 9.984, 24.868], [3.995, 5.765, 28.817], [3.994, 7.022, 30.894], [5.981, 8.449, 30.814], [5.988, 9.981, 28.89]]}, "run_times": ["r²SCAN+rVV10 relaxation of a strained layer in VASP, 2 runs (4 to 32 atoms): 65 to 973 s each on 16 vCPUs (AMD EPYC, Intel Xeon).", "r²SCAN and HSE06 levels of a strained layer in VASP, 2 runs (4 to 32 atoms): 246 to 527 s each on 16 vCPUs (AMD EPYC, Intel Xeon).", "r²SCAN levels of a strained layer, without and with spin–orbit coupling, in VASP, 2 runs (4 to 32 atoms): 62 to 472 s each on 16 vCPUs (AMD EPYC, Intel Xeon).", "r²SCAN relaxation of the superlattice in VASP (128 atoms): 2,458 s on 60 vCPUs (AMD EPYC)."]}